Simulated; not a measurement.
{"formula": "EuSnP", "space_group": "P4/nmm", "property": "vacancy", "of": {"defect": "P vacancy", "charge": 0}, "method": {"name": "r²SCAN+rVV10 supercell, relaxed in a fixed cell", "program": "our DFT code", "known_error": "In 25 pure metals the vacancy's energy was 0.3 eV from the measured one on average and up to 1.1 eV off; no alloy or metallic compound was checked, and of magnetic compounds only two oxides, whose O vacancies were 0.3 and 0.9 eV too high."}, "notes": ["It is in a ferromagnetic supercell of 48 atoms that repeats every 12.0 Å.", "Without a U, a semilocal functional misjudges the 4f shell of Eu. So a vacancy that changes the number of 4f electrons may be 1 eV or more off, and in an oxide one that adds to them is probably too cheap.", "In the compound the chemical potential of P is at most its element's, and wherever it is lower, the vacancy costs less by as much.", "The values leave out spin–orbit coupling.", "The remaining notes are on the crystal's structure and ground state.", "r²SCAN puts Eu's filled 4f levels too high, which narrows the gap of a compound of divalent Eu or closes it, and its volume can be 5% too small. It also binds trivalent Eu too weakly, by about 0.6 eV for each Eu atom beyond its usual error, in our test against measurement."], "caution": "The crystal's structure or ground state is in some doubt; see the notes after the results.", "values": {"formation_energy_with_its_atom_put_in_its_element_eV": 1.81, "the_same_with_no_atom_moved_eV": 2.15, "element_as": "black P (space group Cmce; measured enthalpies usually start from red P or else from white P, which lies higher)", "change_of_net_moment_muB": 0.7}, "structure": {"origin_choice": 2, "cell": {"a": 4.246, "c": 8.662}, "sites": [["Eu", "2c", 0.25, 0.25, 0.1695], ["Sn", "2c", 0.25, 0.25, 0.5481], ["P", "2c", 0.25, 0.25, 0.8352]], "relaxed_in": "r²SCAN+rVV10", "starting_structure": "a measured one from the Crystallography Open Database"}, "ground_state": {"method": "r²SCAN+rVV10", "program": "our DFT code", "energy_above_hull_meV_per_atom": 0, "magnetic_order": "ferromagnetic"}, "repeats": [{"of": "a vacancy", "report": ["Vacancy of P, by VASP in r²SCAN+rVV10, with the atoms where our DFT code left them: 1.84 eV, against black P (space group Cmce; measured enthalpies usually start from red P or else from white P, which lies higher). It changes the crystal's net moment by +0.82 μB.", "It ran on the relaxation's k-points, where it gave 1.80 eV, and takes the first calculation's correction for finer ones. Its own bands weren't checked for crowding by electrons or holes.", "The repeat keeps the first calculation's atoms and supercell, so it doesn't show whether a lower form was missed, or test the supercell's size."]}], "notes_on_the_results": {"notes": ["Relaxing moves the nearest atoms: 1 Sn by 0.34 Å inwards; 1 Eu by 0.20 Å outwards.", "A learned potential (PET-OMat) gave DFT its first guess, and found no other low minimum by pushing the atoms around this vacancy. From the undistorted crystal, DFT reached the same energy.", "The remaining notes are on the crystal's structure and ground state.", "Spin–orbit coupling takes the ground state's density of states at the Fermi level from 0.58 to 0.77 per eV per atom. So large a change may come from a sharp peak, and is then unreliable.", "r²SCAN+rVV10 can choose the wrong magnetic order in a metal."]}, "run_times": {"this_property": ["The learned potential PET-OMat, relaxations of a supercell with a vacancy (47 atoms, 1 defect position): 39 s on 16 vCPUs (AMD EPYC).", "Our DFT code, r²SCAN+rVV10 relaxation in a fixed cell, 3 runs (16 k-points, spin-polarised): from 39 s (48 atoms, 5 steps) to 69 s (47 atoms, 5 steps) on 16 vCPUs (AMD EPYC), summing to 2.5 min.", "Our DFT code, r²SCAN+rVV10 single point, 3 runs (spin-polarised): from 13 s (6 atoms, 1,000 k-points) to 3.0 min (47 atoms, 5×5×5 k-mesh) on 16 vCPUs (AMD EPYC), summing to 3.9 min.", "Our DFT code, r²SCAN+rVV10 single point (6 atoms, 128 k-points, spin-polarised): 10 s on 4 vCPUs (AMD EPYC).", "Together these used 1.9 vCPU-hours.", "Its runs, timed or not, include those on the perfect crystal, but not any shared ones behind its element's energy."]}}